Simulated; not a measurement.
{"material": "Si₀.₁₂₅Ge₀.₈₇₅/Si₀.₇₅Ge₀.₂₅ on Si₀.₇₅Ge₀.₂₅(001)", "family": "junctions of silicon, germanium and tin", "design": {"substrate": "Si0.75Ge0.25", "face": "001", "first": "Si0.125Ge0.875", "second": "Si0.75Ge0.25"}, "junction": "Si₀.₁₂₅Ge₀.₈₇₅/Si₀.₇₅Ge₀.₂₅ on Si₀.₇₅Ge₀.₂₅(001)", "substrate": "Si0.75Ge0.25", "face": "001", "method": "VASP. Each layer is strained to the substrate's lattice and relaxed in r²SCAN+rVV10. Its band edges are HSE06's, plus the shift that spin–orbit coupling gives the valence edge in r²SCAN. A superlattice of the two, relaxed in r²SCAN, lines them up. An alloy's conduction edge is the centre of its lowest unfolded valley. Its valence edge comes from the centre of its cell's three top levels, split again by the standard three-band formula, with its parents' calculated splitting under this strain and the cell's own strength of spin–orbit coupling.", "check_against_measurements": {"summary": "Against 19 measured junctions on (001), the barrier for holes missed by 0.10 eV on average, which passed narrowly. Most were measured by only one laboratory each, 17 have pure silicon as one side, and only three differ in tin, by up to 10%. The four barriers for electrons all join silicon to alloys with at most 35% germanium, so those in germanium-rich or tin alloys are unchecked, as are junctions of germanium with its tin alloys, the (110) face and the gaps.", "properties": {"barrier for holes": {"bar": "met", "least_change_taken_as_resolved": "0.2 eV"}, "barrier for electrons": {"bar": "missed, with only four measured junctions against the six needed, though those were 0.05 eV off on average", "least_change_taken_as_resolved": "0.2 eV"}}}, "limits": "The atoms are at rest and the interfaces abrupt. Each layer is taken as coherent and uniform, whether or not it could be grown so. This method's gaps are mostly too small, by up to about 0.3 eV in cubic III–V compounds, 0.5 in cubic II–VI ones and 0.9 in ZnO, so it can close a narrow gap that is really open. Against the centre of the top levels in cells of 256 atoms, in r²SCAN without spin–orbit coupling, an alloy's valence edge was mostly within 0.04 eV, but up to 0.12 too low in alloys of very unlike anions, whose highest, partly localised level lay up to 0.18 above it. The small cell also mixes the valleys, so the conduction edge can lie 0.3 eV above the cell's lowest level, and is then uncertain by about 0.1.", "definition": "A barrier is the step in energy that a carrier meets in passing from the first layer into the second, as the mean of the superlattice's two interfaces. For electrons it is the second layer's conduction edge less the first's, and for holes the first layer's valence edge less the second's.", "barriers_eV": {"HSE06": {"electrons": -0.285, "holes": 0.602}, "HSE06 with spin–orbit coupling": {"electrons": -0.285, "holes": 0.651}}, "alignment_as_calculated": "of type II, with electrons in the second layer and holes in the first, whose edges lie 0.37 eV apart", "first_layer": {"material": "Si0.125Ge0.875", "cell": "one special quasirandom structure of 32 atoms", "unstrained_a_by_Vegards_law_A": 5.623, "mean_strain_in_plane_percent": -2.44, "strain_along_growth_axis_percent": 1.7, "mean_tensile_stress_in_plane_GPa": -3.8, "mean_bond_lengths_A": {"Ge–Ge": 2.419, "Si–Ge": 2.382, "Si–Si": 2.347}, "band_gap_eV": {"HSE06": 0.742, "HSE06 with spin–orbit coupling": 0.654}, "HSE06_valleys_above_conduction_edge_eV": {"Δ": [0.0, 0.0, 0.38], "L": [0.17, 0.15, 0.17, 0.17], "X": [0.18, 0.17, 0.5], "Γ": [0.74]}, "splitting_of_top_two_valence_bands_from_its_parents_under_this_strain_eV": 0.129, "small_cells_own_highest_level_above_the_valence_edge_eV": -0.002, "structure_before_relaxing": {"cell_A": [[7.758, 0.0, 0.0], [0.0, 7.758, 0.0], [0.0, 0.0, 11.51]], "symbols": ["Si", "Si", "Ge", "Ge", "Ge", "Ge", "Ge", "Ge", "Ge", "Ge", "Ge", "Ge", "Ge", "Ge", "Ge", "Ge", "Ge", "Ge", "Ge", "Si", "Ge", "Ge", "Ge", "Si", "Ge", "Ge", "Ge", "Ge", "Ge", "Ge", "Ge", "Ge"], "positions_A": [[0.0, 0.0, 0.719], [1.94, 0.0, 2.158], [1.94, 1.94, 3.597], [0.0, 1.94, 5.036], [0.0, 0.0, 6.474], [1.94, 0.0, 7.913], [1.94, 1.94, 9.352], [0.0, 1.94, 10.79], [0.0, 3.879, 0.719], [1.94, 3.879, 2.158], [1.94, 5.819, 3.597], [0.0, 5.819, 5.036], [0.0, 3.879, 6.474], [1.94, 3.879, 7.913], [1.94, 5.819, 9.352], [0.0, 5.819, 10.79], [3.879, 0.0, 0.719], [5.819, 0.0, 2.158], [5.819, 1.94, 3.597], [3.879, 1.94, 5.036], [3.879, 0.0, 6.474], [5.819, 0.0, 7.913], [5.819, 1.94, 9.352], [3.879, 1.94, 10.79], [3.879, 3.879, 0.719], [5.819, 3.879, 2.158], [5.819, 5.819, 3.597], [3.879, 5.819, 5.036], [3.879, 3.879, 6.474], [5.819, 3.879, 7.913], [5.819, 5.819, 9.352], [3.879, 5.819, 10.79]]}, "structure_after_relaxing": {"cell_A": [[7.758, 0.0, 0.0], [0.0, 7.758, 0.0], [0.0, 0.0, 11.437]], "symbols": ["Si", "Si", "Ge", "Ge", "Ge", "Ge", "Ge", "Ge", "Ge", "Ge", "Ge", "Ge", "Ge", "Ge", "Ge", "Ge", "Ge", "Ge", "Ge", "Si", "Ge", "Ge", "Ge", "Si", "Ge", "Ge", "Ge", "Ge", "Ge", "Ge", "Ge", "Ge"], "positions_A": [[0.025, 0.006, 0.743], [1.923, 0.009, 2.123], [1.962, 1.909, 3.568], [0.004, 1.936, 4.997], [0.0, 0.005, 6.439], [1.948, 0.008, 7.864], [1.962, 1.936, 9.322], [0.004, 1.909, 10.751], [0.0, 3.876, 0.721], [1.948, 3.871, 2.145], [1.94, 5.85, 3.538], [0.005, 5.822, 4.997], [0.004, 3.875, 6.434], [1.944, 3.871, 7.869], [1.94, 5.822, 9.293], [0.005, 5.85, 10.751], [3.853, 0.026, 0.715], [5.837, 0.008, 2.123], [5.795, 1.934, 3.59], [3.874, 1.931, 4.991], [3.879, 0.027, 6.412], [5.811, 0.009, 7.863], [5.797, 1.932, 9.327], [3.876, 1.934, 10.728], [3.879, 3.852, 0.692], [5.811, 3.871, 2.145], [5.817, 5.824, 3.563], [3.874, 5.827, 4.993], [3.875, 3.852, 6.405], [5.815, 3.871, 7.868], [5.82, 5.826, 9.298], [3.876, 5.823, 10.728]]}}, "second_layer": {"material": "Si0.75Ge0.25", "cell": "one special quasirandom structure of 32 atoms", "unstrained_a_by_Vegards_law_A": 5.486, "mean_strain_in_plane_percent": 0.0, "strain_along_growth_axis_percent": -0.18, "mean_tensile_stress_in_plane_GPa": 0.2, "mean_bond_lengths_A": {"Ge–Ge": 2.429, "Si–Ge": 2.39, "Si–Si": 2.358}, "band_gap_eV": {"HSE06": 1.059, "HSE06 with spin–orbit coupling": 1.02}, "HSE06_valleys_above_conduction_edge_eV": {"Δ": [0.03, 0.04, 0.0], "X": [0.12, 0.16, 0.09], "L": [0.78, 0.79, 0.78, 0.79], "Γ": [2.09]}, "splitting_of_top_two_valence_bands_from_its_parents_under_this_strain_eV": 0.0, "small_cells_own_highest_level_above_the_valence_edge_eV": 0.005, "structure_before_relaxing": {"cell_A": [[7.758, 0.0, 0.0], [0.0, 7.758, 0.0], [0.0, 0.0, 10.972]], "symbols": ["Si", "Si", "Si", "Ge", "Ge", "Si", "Si", "Si", "Si", "Si", "Si", "Si", "Ge", "Si", "Ge", "Si", "Si", "Si", "Si", "Si", "Ge", "Si", "Si", "Si", "Si", "Ge", "Ge", "Si", "Si", "Ge", "Si", "Si"], "positions_A": [[0.0, 0.0, 0.686], [1.94, 0.0, 2.057], [1.94, 1.94, 3.429], [0.0, 1.94, 4.8], [0.0, 0.0, 6.172], [1.94, 0.0, 7.543], [1.94, 1.94, 8.915], [0.0, 1.94, 10.286], [0.0, 3.879, 0.686], [1.94, 3.879, 2.057], [1.94, 5.819, 3.429], [0.0, 5.819, 4.8], [0.0, 3.879, 6.172], [1.94, 3.879, 7.543], [1.94, 5.819, 8.915], [0.0, 5.819, 10.286], [3.879, 0.0, 0.686], [5.819, 0.0, 2.057], [5.819, 1.94, 3.429], [3.879, 1.94, 4.8], [3.879, 0.0, 6.172], [5.819, 0.0, 7.543], [5.819, 1.94, 8.915], [3.879, 1.94, 10.286], [3.879, 3.879, 0.686], [5.819, 3.879, 2.057], [5.819, 5.819, 3.429], [3.879, 5.819, 4.8], [3.879, 3.879, 6.172], [5.819, 3.879, 7.543], [5.819, 5.819, 8.915], [3.879, 5.819, 10.286]]}, "structure_after_relaxing": {"cell_A": [[7.758, 0.0, 0.0], [0.0, 7.758, 0.0], [0.0, 0.0, 10.953]], "symbols": ["Si", "Si", "Si", "Ge", "Ge", "Si", "Si", "Si", "Si", "Si", "Si", "Si", "Ge", "Si", "Ge", "Si", "Si", "Si", "Si", "Si", "Ge", "Si", "Si", "Si", "Si", "Ge", "Ge", "Si", "Si", "Ge", "Si", "Si"], "positions_A": [[0.004, 0.008, 0.691], [1.947, -0.003, 2.044], [1.967, 1.939, 3.381], [0.002, 1.931, 4.744], [0.004, -0.018, 6.189], [1.944, 0.024, 7.559], [1.944, 1.939, 8.907], [0.011, 1.937, 10.267], [0.024, 3.873, 0.664], [1.943, 3.882, 2.037], [1.944, 5.82, 3.403], [0.031, 5.826, 4.774], [0.025, 3.896, 6.16], [1.967, 3.855, 7.538], [1.947, 5.819, 8.914], [-0.016, 5.822, 10.293], [3.875, 0.003, 0.685], [5.811, 0.023, 2.03], [5.79, 1.919, 3.407], [3.874, 1.955, 4.767], [3.875, 0.006, 6.167], [5.814, -0.003, 7.576], [5.816, 1.92, 8.933], [3.87, 1.933, 10.272], [3.856, 3.877, 0.659], [5.816, 3.854, 2.023], [5.815, 5.84, 3.431], [3.848, 5.802, 4.793], [3.855, 3.872, 6.14], [5.789, 3.883, 7.554], [5.812, 5.839, 8.94], [3.896, 5.826, 10.298]]}}, "superlattice_before_relaxing": {"cell_A": [[7.758, 0.0, 0.0], [0.0, 7.758, 0.0], [0.0, 0.0, 33.585]], "symbols": ["Si", "Si", "Ge", "Ge", "Ge", "Ge", "Ge", "Ge", "Ge", "Ge", "Ge", "Ge", "Ge", "Ge", "Ge", "Ge", "Ge", "Ge", "Ge", "Si", "Ge", "Ge", "Ge", "Si", "Ge", "Ge", "Ge", "Ge", "Ge", "Ge", "Ge", "Ge", "Si", "Si", "Ge", "Ge", "Ge", "Ge", "Ge", "Ge", "Ge", "Ge", "Ge", "Si", "Ge", "Ge", "Ge", "Ge", "Si", "Si", "Si", "Ge", "Ge", "Si", "Si", "Si", "Si", "Si", "Si", "Si", "Ge", "Si", "Ge", "Si", "Si", "Si", "Si", "Si", "Ge", "Si", "Si", "Si", "Si", "Ge", "Ge", "Si", "Si", "Ge", "Si", "Si", "Si", "Si", "Si", "Ge", "Si", "Si", "Si", "Si", "Si", "Si", "Si", "Si", "Si", "Ge", "Ge", "Si"], "positions_A": [[0.025, 0.006, 0.743], [1.923, 0.009, 2.123], [1.962, 1.909, 3.568], [0.004, 1.936, 4.997], [0.0, 0.005, 6.439], [1.948, 0.008, 7.864], [1.962, 1.936, 9.322], [0.004, 1.909, 10.751], [0.0, 3.876, 0.721], [1.948, 3.871, 2.145], [1.94, 5.85, 3.538], [0.005, 5.822, 4.997], [0.004, 3.875, 6.434], [1.944, 3.871, 7.869], [1.94, 5.822, 9.293], [0.005, 5.85, 10.751], [3.853, 0.026, 0.715], [5.837, 0.008, 2.123], [5.795, 1.934, 3.59], [3.874, 1.931, 4.991], [3.879, 0.027, 6.412], [5.811, 0.009, 7.863], [5.797, 1.932, 9.327], [3.876, 1.934, 10.728], [3.879, 3.852, 0.692], [5.811, 3.871, 2.145], [5.817, 5.824, 3.563], [3.874, 5.827, 4.993], [3.875, 3.852, 6.405], [5.815, 3.871, 7.868], [5.82, 5.826, 9.298], [3.876, 5.823, 10.728], [0.025, 0.006, 12.18], [1.923, 0.009, 13.56], [1.962, 1.909, 15.005], [0.004, 1.936, 16.434], [0.0, 3.876, 12.158], [1.948, 3.871, 13.583], [1.94, 5.85, 14.976], [0.005, 5.822, 16.434], [3.853, 0.026, 12.152], [5.837, 0.008, 13.56], [5.795, 1.934, 15.027], [3.874, 1.931, 16.428], [3.879, 3.852, 12.129], [5.811, 3.871, 13.582], [5.817, 5.824, 15.0], [3.874, 5.827, 16.43], [0.004, 0.008, 17.846], [1.947, 7.756, 19.199], [1.967, 1.939, 20.537], [0.002, 1.931, 21.9], [0.004, 7.74, 23.345], [1.944, 0.024, 24.715], [1.944, 1.939, 26.063], [0.011, 1.937, 27.423], [0.024, 3.873, 17.82], [1.943, 3.882, 19.193], [1.944, 5.82, 20.559], [0.031, 5.826, 21.93], [0.025, 3.896, 23.316], [1.967, 3.855, 24.693], [1.947, 5.819, 26.069], [7.742, 5.822, 27.449], [3.875, 0.003, 17.841], [5.811, 0.023, 19.186], [5.79, 1.919, 20.562], [3.874, 1.955, 21.922], [3.875, 0.006, 23.323], [5.814, 7.755, 24.731], [5.816, 1.92, 26.089], [3.87, 1.933, 27.428], [3.856, 3.877, 17.815], [5.816, 3.854, 19.178], [5.815, 5.84, 20.587], [3.848, 5.802, 21.949], [3.855, 3.872, 23.295], [5.789, 3.883, 24.71], [5.812, 5.839, 26.096], [3.896, 5.826, 27.454], [0.004, 0.008, 28.799], [1.947, 7.756, 30.152], [1.967, 1.939, 31.489], [0.002, 1.931, 32.853], [0.024, 3.873, 28.773], [1.943, 3.882, 30.145], [1.944, 5.82, 31.512], [0.031, 5.826, 32.882], [3.875, 0.003, 28.794], [5.811, 0.023, 30.139], [5.79, 1.919, 31.515], [3.874, 1.955, 32.875], [3.856, 3.877, 28.768], [5.816, 3.854, 30.131], [5.815, 5.84, 31.539], [3.848, 5.802, 32.902]]}, "superlattice_after_relaxing": {"cell_A": [[7.758, 0.0, 0.0], [0.0, 7.758, 0.0], [0.0, 0.0, 33.585]], "symbols": ["Si", "Si", "Ge", "Ge", "Ge", "Ge", "Ge", "Ge", "Ge", "Ge", "Ge", "Ge", "Ge", "Ge", "Ge", "Ge", "Ge", "Ge", "Ge", "Si", "Ge", "Ge", "Ge", "Si", "Ge", "Ge", "Ge", "Ge", "Ge", "Ge", "Ge", "Ge", "Si", "Si", "Ge", "Ge", "Ge", "Ge", "Ge", "Ge", "Ge", "Ge", "Ge", "Si", "Ge", "Ge", "Ge", "Ge", "Si", "Si", "Si", "Ge", "Ge", "Si", "Si", "Si", "Si", "Si", "Si", "Si", "Ge", "Si", "Ge", "Si", "Si", "Si", "Si", "Si", "Ge", "Si", "Si", "Si", "Si", "Ge", "Ge", "Si", "Si", "Ge", "Si", "Si", "Si", "Si", "Si", "Ge", "Si", "Si", "Si", "Si", "Si", "Si", "Si", "Si", "Si", "Ge", "Ge", "Si"], "positions_A": [[0.039, -0.015, 0.729], [1.924, 0.006, 2.12], [1.964, 1.91, 3.554], [0.0, 1.936, 4.979], [-0.001, 0.006, 6.431], [1.948, 0.01, 7.859], [1.963, 1.936, 9.324], [0.003, 1.91, 10.755], [0.006, 3.894, 0.694], [1.95, 3.872, 2.128], [1.94, 5.847, 3.531], [0.003, 5.821, 4.989], [0.002, 3.872, 6.426], [1.944, 3.868, 7.865], [1.94, 5.822, 9.292], [0.003, 5.85, 10.754], [3.838, 0.002, 0.692], [5.835, -0.001, 2.094], [5.793, 1.933, 3.56], [3.877, 1.932, 4.976], [3.88, 0.029, 6.402], [5.81, 0.01, 7.86], [5.796, 1.932, 9.329], [3.877, 1.935, 10.734], [3.873, 3.875, 0.657], [5.809, 3.878, 2.116], [5.817, 5.823, 3.548], [3.875, 5.825, 4.984], [3.876, 3.849, 6.397], [5.814, 3.869, 7.866], [5.819, 5.825, 9.297], [3.877, 5.821, 10.734], [0.021, 0.006, 12.183], [1.92, 0.009, 13.557], [1.958, 1.898, 15.008], [0.016, 1.928, 16.465], [-0.001, 3.875, 12.168], [1.945, 3.872, 13.597], [1.936, 5.861, 14.981], [0.01, 5.831, 16.46], [3.856, 0.027, 12.159], [5.839, 0.011, 13.575], [5.797, 1.933, 15.055], [3.861, 1.924, 16.446], [3.879, 3.85, 12.142], [5.812, 3.869, 13.602], [5.82, 5.825, 15.017], [3.867, 5.835, 16.443], [0.004, 0.002, 17.873], [1.954, 7.758, 19.203], [1.97, 1.939, 20.541], [-0.0, 1.933, 21.896], [0.002, 7.739, 23.344], [1.945, 0.025, 24.719], [1.945, 1.942, 26.067], [0.011, 1.94, 27.423], [0.038, 3.878, 17.831], [1.951, 3.88, 19.197], [1.952, 5.82, 20.559], [0.031, 5.826, 21.922], [0.025, 3.899, 23.315], [1.968, 3.855, 24.694], [1.949, 5.817, 26.074], [7.742, 5.82, 27.45], [3.873, 0.023, 17.831], [5.803, 0.021, 19.186], [5.786, 1.924, 20.553], [3.877, 1.957, 21.924], [3.877, 0.008, 23.326], [5.814, 7.755, 24.737], [5.815, 1.921, 26.093], [3.871, 1.936, 27.436], [3.84, 3.857, 17.788], [5.807, 3.856, 19.155], [5.806, 5.836, 20.582], [3.848, 5.801, 21.955], [3.855, 3.871, 23.298], [5.789, 3.883, 24.714], [5.811, 5.839, 26.101], [3.898, 5.824, 27.463], [0.006, 0.009, 28.789], [1.94, 7.755, 30.148], [1.959, 1.936, 31.486], [0.013, 1.901, 32.884], [0.021, 3.873, 28.777], [1.936, 3.884, 30.151], [1.933, 5.824, 31.512], [0.037, 5.854, 32.918], [3.875, 0.004, 28.798], [5.82, 0.026, 30.129], [5.801, 1.902, 31.527], [3.868, 1.927, 32.858], [3.86, 3.877, 28.786], [5.824, 3.854, 30.155], [5.828, 5.86, 31.547], [3.845, 5.83, 32.878]]}, "run_times": ["r²SCAN+rVV10 relaxation of a strained layer in VASP, 2 runs (32 atoms): 1,095 to 1,352 s each on 16 vCPUs (AMD EPYC, Intel Xeon).", "r²SCAN and HSE06 levels of a strained layer in VASP, 2 runs (32 atoms): 1,542 to 2,584 s each on 16 vCPUs (AMD EPYC).", "r²SCAN levels of a strained layer, without and with spin–orbit coupling, in VASP, 2 runs (32 atoms): 342 to 1,001 s each on 16 vCPUs (AMD EPYC, Intel Xeon).", "r²SCAN relaxation of the superlattice in VASP (96 atoms): 658 s on 60 vCPUs (Intel Xeon)."]}